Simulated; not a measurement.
{"formula": "BaHf4(PO4)6", "space_group": "R-3", "property": "electric field gradients and quadrupole couplings", "method": {"name": "r²SCAN", "program": "dft", "known_error": "In our tests on 74 crystals, 83 quadrupole couplings of various elements lay typically 10% from the measured ones, and within 25% four times in five, though small ones can be far off."}, "notes": ["The gradients are for atoms at rest. Vzz is the tensor's principal value of largest size. A coupling is the size of eQVzz/h, for the isotope's tabulated quadrupole moment Q (Stone, IAEA, INDC(NDS)-0833, 2021). A site's number counts its element's sites in the structure's order.", "Spin–orbit coupling is left out, which can move the gradients at and beside Hf. In our tests it moved some heavy elements' by next to nothing, and Bi's in Bi₂Se₃ by over half.", "The remaining notes are on the crystal's structure and ground state.", "The gap in r²SCAN is typically 20 to 30% too narrow, by our tests."], "caution": "Some of these results are doubtful; see the notes after them.", "values": {"sites": {"Ba": {"Vzz_1e21_V_per_m2": -22.2, "asymmetry": 0.0, "isotope": "137Ba", "quadrupole_coupling_size_MHz": 127, "highest_NQR_line_MHz": 63.5}, "Hf1": {"Vzz_1e21_V_per_m2": -9.56, "asymmetry": 0.0, "isotope": "177Hf", "quadrupole_coupling_size_MHz": 779, "highest_NQR_line_MHz": 167}, "Hf2": {"Vzz_1e21_V_per_m2": 1.52, "asymmetry": 0.0, "isotope": "177Hf", "quadrupole_coupling_size_MHz": 124, "highest_NQR_line_MHz": 26.6}, "P": {"Vzz_1e21_V_per_m2": 0.8, "asymmetry": 0.83}, "O1": {"Vzz_1e21_V_per_m2": 9.33, "asymmetry": 0.22, "Vzz_axis": "towards a neighbouring P", "isotope": "17O", "quadrupole_coupling_size_MHz": 5.78, "highest_NQR_line_MHz": 1.72}, "O2": {"Vzz_1e21_V_per_m2": 9.4, "asymmetry": 0.07, "Vzz_axis": "towards a neighbouring P", "isotope": "17O", "quadrupole_coupling_size_MHz": 5.82, "highest_NQR_line_MHz": 1.74}, "O3": {"Vzz_1e21_V_per_m2": 9.46, "asymmetry": 0.06, "Vzz_axis": "towards a neighbouring P", "isotope": "17O", "quadrupole_coupling_size_MHz": 5.86, "highest_NQR_line_MHz": 1.76}, "O4": {"Vzz_1e21_V_per_m2": 9.08, "asymmetry": 0.22, "Vzz_axis": "towards a neighbouring P", "isotope": "17O", "quadrupole_coupling_size_MHz": 5.62, "highest_NQR_line_MHz": 1.67}}}, "structure": {"cell": {"a": 8.625, "c": 24.012}, "sites": [["Ba", "3a", 0, 0, 0], ["Hf", "6c", 0, 0, 0.1508], ["Hf", "6c", 0, 0, 0.3516], ["P", "18f", 0.0037, 0.288, 0.7486], ["O", "18f", -0.0053, 0.8128, 0.9068], ["O", "18f", 0.0223, 0.8194, 0.1982], ["O", "18f", 0.0575, 0.2182, 0.3987], ["O", "18f", 0.0736, 0.2227, 0.7004]], "relaxed_in": "r²SCAN", "starting_structure": "a guess, made by putting other elements into another crystal's structure, and relaxing or resizing it with learned potentials"}, "ground_state": {"method": "r²SCAN", "program": "dft", "energy_above_hull_meV_per_atom": 0, "magnetic_order": "none"}, "notes_on_the_results": {"notes": ["By Löwdin's projections, O1's p orbital along the axis of Vzz holds 1.55 electrons, and the two across it 1.78 each on average; O2's p orbital along the axis of Vzz holds 1.55 electrons, and the two across it 1.77 each on average; O3's p orbital along the axis of Vzz holds 1.55 electrons, and the two across it 1.77 each on average. These counts move charge from anions to cations, so they compare only between sites with like neighbours, and to about 0.03 electron. In our tests such counts followed large changes of a gradient, but not always those of about 10%.", "Where the asymmetry is near 1, Vzz's sign and axis say little."]}, "run_times": {"this_property": ["r²SCAN single point with electric field gradients (35 atoms, 98 k-points): 13 s on 16 vCPUs (AMD EPYC).", "r²SCAN single point (35 atoms, 98 k-points): 20 s on 16 vCPUs (AMD EPYC).", "Together these used 8.8 vCPU-minutes."]}}